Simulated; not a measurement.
{"formula": "Ba2TaO3N", "space_group": "Immm", "property": "orbital make-up of the electronic states", "method": {"name": "r²SCAN, with Löwdin's projections of the states", "program": "our DFT code", "known_error": "In our tests on 61 crystals, our DFT code and VASP agreed within 0.05 eV on a centre and 1 point on a share nine times in ten, but another choice of orbitals often changes a share by 10 to 60% of itself, and typically moves a centre by 0.1 eV, or by 0.3 for an early metal's d and 0.7 for a metal's p."}, "notes": ["Our DFT code projects the states on free atoms' orbitals, made orthogonal by Löwdin's method, and our own script averages over energy, so counts and shares are approximate.", "A shell's centre is the mean energy of the middle 80% of its filled states, over all its element's atoms, and its marks are the means around their 10% and 90% points. Its count includes its share of the bonds, so a formally empty shell has one too.", "What a shell has below the lowest energy that is counted, as in the 2s bands of N, O and F, is left out, so its count can be short.", "Energies are from the valence-band top, and states are counted down to −12 eV, or −17 for Ba 5p. A shell may have gaps between its marks, so its centre is a mean and needn't be a level. Weight in a distant band can pull a mark far out, and the centre too.", "The shares of the highest filled and the lowest empty state are means over any states that are degenerate with them. Those within 0.3 eV can differ, since a flatter band nearby can outweigh that state.", "The rest of the states lies in shells that aren't named, such as most elements' outer s, or in no orbital, as between the atoms. Most metals' empty p shells aren't projected on, so their neighbours' counts and shares take in part of that weight.", "The empty d shell of Ba is projected on for the shares, and not for the counts.", "The d shell of Ba is wide enough to take in part of the neighbours' states, so its weight in the filled states can be too high.", "These states are calculated without spin–orbit coupling, which would split Ba 5p and Ta 5d.", "The remaining notes are on the crystal's structure and ground state.", "The gap in r²SCAN is typically 20 to 30% too narrow, by our tests."], "caution": "The crystal's structure or ground state is in some doubt; see the notes after the results.", "values": {"filled_shells": {"Ba 5p": {"electrons_per_atom": 5.9, "centre_eV": -12.03, "lower_mark_eV": -12.6, "upper_mark_eV": -10.7}, "Ta 5d": {"electrons_per_atom": 2.5, "centre_eV": -4.03, "lower_mark_eV": -5.8, "upper_mark_eV": -1.8}, "O 2p": {"electrons_per_atom": 5.1, "centre_eV": -3.28, "lower_mark_eV": -5.0, "upper_mark_eV": -1.8}, "N 2p": {"electrons_per_atom": 4.4, "centre_eV": -1.65, "lower_mark_eV": -4.3, "upper_mark_eV": -0.5}}, "shares_within_0.3_eV_of_the_valence_band_top_percent": {"N 2p": 79, "O 2p": 13, "Ta 5d": 3, "Ba 5d": 1, "the rest": 4}, "shares_within_0.3_eV_of_the_conduction_band_bottom_percent": {"Ta 5d": 88, "Ba 5d": 6, "N 2p": 3, "O 2p": 2, "the rest": 1}, "shares_of_the_highest_filled_state_percent": {"N 2p": 82, "O 2p": 14, "the rest": 4}, "shares_of_the_lowest_empty_state_percent": {"Ta 5d": 93, "Ba 5d": 6, "the rest": 1}}, "structure": {"cell": {"a": 4.08, "b": 4.122, "c": 13.5}, "sites": [["Ba", "4i", 0, 0, 0.3541], ["Ta", "2a", 0, 0, 0], ["O", "2b", 0, 0.5, 0.5], ["O", "4i", 0, 0, 0.1504], ["N", "2d", 0.5, 0, 0.5]], "relaxed_in": "r²SCAN", "starting_structure": "a calculated one, made by putting other elements into a structure from the Materials Project or the Crystallography Open Database and relaxing it with the learned potential PET-OMat"}, "ground_state": {"method": "r²SCAN", "program": "our DFT code", "energy_above_hull_meV_per_atom": 42, "magnetic_order": "none"}, "notes_on_the_results": {"notes": ["The highest energy at which Ba 5p holds most of the states is −11.01 eV, and the next band begins 4.00 eV above that.", "The remaining notes are on the crystal's structure and ground state.", "The crystal lies 42 meV per atom above another structure of this formula, one from OQMD in space group Cmcm."]}, "run_times": {"this_property": ["Our DFT code, r²SCAN single point with density of states, 2 runs (7 atoms, 7×7×7 k-mesh, 14×14×14 k-mesh for the density of states): 12 to 14 s each on 16 vCPUs (AMD EPYC).", "Of these, the runs added for the analysis of the shells (methods run: r²SCAN) used 3.7 vCPU-minutes.", "Of these, the runs added for the analysis of the band edges (methods run: r²SCAN) used 3.2 vCPU-minutes.", "A calculation may also rest on runs that weren't added for it."]}}